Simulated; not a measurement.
{"formula": "SrSnV2O8", "space_group": "C2/c", "property": "spin–orbit splittings at the band edges", "method": {"name": "r²SCAN with spin–orbit coupling", "program": "dft", "known_error": "In our tests on 11 semiconductors with no atom heavier than tellurium, r²SCAN's split-off energies were typically 5% under the measured ones (in Carrier and Wei, arXiv:cond-mat/0403409), while its gaps are usually too narrow, and its spin splittings have had only one test against measurement (Sakano et al., arXiv:1205.3005)."}, "notes": ["The bands, and so the gap, were made self-consistent with spin–orbit coupling, with no atom moved.", "The crystal has an inversion, which with time reversal keeps every level twofold, so no band's spins are split.", "Coordinates of k are in the reciprocal axes of the conventional cell.", "The remaining notes are on the crystal's structure and ground state.", "In our tests on thirteen oxides of pentavalent V, the gap in r²SCAN was from 13% narrower than the measured one to 30% wider, and more often wider."], "structure": {"cell": {"a": 16.718, "b": 5.669, "c": 8.583, "beta": 118.91}, "sites": [["Sr", "4e", 0, 0.6724, 0.25], ["Sn", "4c", 0.25, 0.25, 0], ["V", "8f", 0.1404, 0.2327, 0.2611], ["O", "8f", 0.0396, 0.2804, 0.087], ["O", "8f", 0.1375, 0.0408, 0.8557], ["O", "8f", 0.1589, 0.4722, 0.4033], ["O", "8f", 0.2254, 0.2254, 0.2083]], "relaxed_in": "r²SCAN", "starting_structure": "a guess, made by putting other elements into another crystal's structure, and relaxing or resizing it with learned potentials"}, "values": {"r²SCAN_gap_without_the_coupling_eV": 3.68, "r²SCAN_gap_with_the_coupling_eV": 3.68, "valence_top_at": "zone-boundary point k = (1, 0, 0)", "conduction_bottom_at": "near k = (1, 0.36, 0)", "valence_spin_splitting_meV": 0, "valence_spin_splitting_coefficient_α_eV_Å": 0, "conduction_spin_splitting_meV": 0, "conduction_spin_splitting_coefficient_α_eV_Å": 0}, "ground_state": {"method": "r²SCAN", "program": "dft", "energy_above_hull_meV_per_atom": 0, "magnetic_order": "none"}, "notes_on_the_results": {"notes": ["Without the coupling, neither edge is a threefold level that lies clear of the other bands, so no split-off energy is given."]}, "run_times": {"this_property": ["r²SCAN+SOC single point with band energies (24 atoms, 24 k-points, with a search for the band edges over many further k-points): 24 s on 16 vCPUs (AMD EPYC)."]}}